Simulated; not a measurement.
{"formula": "Ra2Po3", "space_group": "P-1", "property": "effective masses", "method": {"name": "r²SCAN+rVV10 without spin–orbit coupling or phonons, as the bare bands' conductivity masses, averaged over each edge's carriers at 300 K", "program": "The DFT code and BoltzTraP2 26.3.1", "known_error": "Without spin–orbit coupling, masses in compounds of Tl, Pb, Bi, Po or At can be far off, and in our tests on two lead chalcogenides were about four times the measured ones or more."}, "notes": ["A carrier's mass is the harmonic mean over directions.", "The distance to the next band is the least at one k-point, among the states within 0.1 eV of the edge.", "Spin–orbit coupling on its heavy atoms can change the masses markedly.", "Coordinates of k are in the reciprocal axes of the conventional cell.", "The remaining notes are on the crystal's structure and ground state.", "Nearly all the compounds of Po and Ra from which the hull is built are copies of like elements' compounds, so a missing competing phase is likelier than usual.", "The ground state's two gaps alone don't show whether spin–orbit coupling has inverted the bands.", "Without spin–orbit coupling, the gap in r²SCAN+rVV10 of a compound of Pb, Bi or Po can be far wider than the real one, as it is in PbTe and Bi₂Te₃.", "With spin–orbit coupling a gap in r²SCAN+rVV10 is usually too narrow, unless the bands are inverted, so it needn't be nearer the real one than the gap without."], "structure": {"cell": {"a": 5.787, "b": 5.893, "c": 7.476, "alpha": 79.66, "beta": 78.68, "gamma": 72.06}, "sites": [["Ra", "2i", 0.3104, 0.3044, 0.226], ["Po", "1a", 0, 0, 0], ["Po", "2i", 0.3157, 0.3139, 0.7111]], "relaxed_in": "r²SCAN+rVV10", "starting_structure": "a guess, made by putting other elements into another crystal's structure, with its cell estimated from like compounds, by learned potentials and a fit to DFT's volumes"}, "values": {"electron_mass_mₑ": 0.17, "electron_masses_by_direction_mₑ": {"at 4° from [11−1]": 0.064, "at 18° from [111]": 0.57, "along [1−10]": 1.9}, "electron_density_of_states_mass_mₑ": 0.57, "effective_density_of_conduction_states_at_300_K_per_cm3": 1.1e+19, "conduction_bottom_at": "near k = (0.15, 0.14, −0.19)", "distance_to_the_next_conduction_band_eV": 1.11, "hole_mass_mₑ": 0.6, "hole_masses_by_direction_mₑ": {"at 24° from [1−11]": 0.44, "at 20° from b": 0.67, "at 17° from [1−1−1]": 0.85}, "hole_density_of_states_mass_mₑ": 1.3, "effective_density_of_valence_states_at_300_K_per_cm3": 3.8e+19, "valence_top_at": "near k = (0.47, −0.01, 0.05)", "distance_to_the_next_valence_band_eV": 0.23}, "ground_state": {"method": "r²SCAN+rVV10", "program": "dft", "energy_above_hull_meV_per_atom": 68, "magnetic_order": "none"}, "notes_on_the_results": {"notes": ["The remaining notes are on the crystal's structure and ground state.", "Another structure of this formula, one built by analogy with a form of Sr₂Bi₃, in space group Pnna, lies 10 meV per atom below the crystal."]}, "run_times": {"this_property": ["r²SCAN+rVV10 single point with band energies, 5 runs (5 atoms, 108 k-points): from 20 s (bands at 114 k-points) to 43 s (bands at 320 k-points) on 16 vCPUs (Intel Xeon), summing to 2.8 min.", "r²SCAN+rVV10 single point with band energies (5 atoms, 108 k-points, bands at 2 k-points): 56 s on 4 vCPUs (Intel Xeon).", "BoltzTraP2, band interpolation and Boltzmann transport (5 atoms, 4 bands, 609 irreducible k-points): 6 s on 4 vCPUs (Intel Xeon).", "Together these used 48 vCPU-minutes."]}}